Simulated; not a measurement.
{"formula": "B2O3", "space_group": "P3_121", "property": "refractive index and optical absorption", "method": {"name": "r²SCAN by independent particles, moved to HSE06's gap, without excitons, local fields, phonons or spin–orbit coupling", "program": "dft", "known_error": "In our tests on 54 crystals with direct gaps over 1.2 eV, it missed the refractive index measured below the gap by 3% on average, while Abbe numbers were about a quarter too high, and absorption near the edge was often only half the measured."}, "notes": ["The onsets share the error of HSE06's gap. In our tests on 19 crystals other than halides to which it gave over 6 eV, HSE06 missed the measured gap, mostly an edge of absorption, by 0.65 eV on average, and was usually too narrow.", "The remaining notes are on the crystal's structure and ground state.", "The gap in r²SCAN is typically 20 to 30% too narrow, by our tests."], "values": {"refractive_index_at_long_wavelengths": 1.62, "electronic_permittivity": 2.62, "refractive_index_at_589_nm": 1.63, "refractive_index_at_589_nm_by_polarisation": {"across c": 1.64, "along c": 1.61}, "birefringence_at_long_wavelengths": 0.025, "birefringence_at_589_nm": 0.026, "abbe_number": 78, "onset_of_direct_absorption_at_1_per_μm_eV": 8.71, "onset_above_band_gap_eV": 0.25, "onset_of_direct_absorption_at_10_per_μm_eV": 8.72, "direct_absorption_at_589_nm_per_μm": 0, "efficiency_of_an_ideal_solar_cell_0.5_μm_thick_by_direct_absorption_percent": 0.0}, "measured": ["Measured: refractive index 1.648 (hexagonal, at 589 nm, only one index listed).", "Measured: refractive index 1.653 (B2O3-I (trigonal), single crystal, at 589 nm, in the basal plane, immersion).", "Measured: refractive index 1.632 (B2O3-I (trigonal), single crystal, at 589 nm, along c, immersion).", "Measured: refractive index 1.648 (hexagonal, at 589 nm).", "Measured: size of the birefringence 0.033 (hexagonal)."], "structure": {"cell": {"a": 4.344, "c": 8.388}, "sites": [["B", "6c", 0.1675, 0.3973, 0.8914], ["O", "3a", 0.8403, 0, "1/3"], ["O", "6c", 0.1441, 0.5458, 0.4621]], "relaxed_in": "r²SCAN", "starting_structure": "a measured one from the Crystallography Open Database"}, "ground_state": {"method": "r²SCAN", "program": "dft", "energy_above_hull_meV_per_atom": 0, "magnetic_order": "none"}, "notes_on_the_results": {"notes": ["Every transition is moved up by 1.12 eV, which makes the least direct gap 8.71 eV, as in HSE06. The band gap in HSE06 is 8.46 eV, and without phonons nothing is absorbed between the two.", "The transition across r²SCAN's least direct gap, at A, is allowed: its Kane energy 2|p|²/m is 2.0 eV, as a mean over polarisations (0.32 across c and 5.3 along c). Several states lie at each end, and the Kane energy is summed over those at one end.", "Up to 16 eV, the mean ε₂, smoothed, has peaks of 3.1 at 9.2 eV, 2.4 at 12.0 eV and 2.4 at 12.6 eV."]}, "run_times": {"this_property": ["HSE06 single point with band energies (15 atoms, 75 k-points, bands at 2 k-points): 15 s on 16 vCPUs (AMD EPYC).", "r²SCAN single point with independent-particle optics, 2 runs (15 atoms, 196 k-points): 15 s (1 k-point for the optics, 30 empty bands) and 1.9 min (42 empty bands) on 4 vCPUs.", "Together these used 13 vCPU-minutes."]}}